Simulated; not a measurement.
{"property": "how strain changes a hop's barrier", "host": "zinc-blende ZnSe", "formula": "ZnSe", "defect": "Ti on a site of Zn paired with a vacancy of Zn", "symbol": "Ti_Zn–v_Zn", "method": "Plane-wave PAW DFT, in a supercell of 256 sites with one k-point away from Γ, Gaussian smearing of 0.01 eV and no symmetry, at 0 K and without vibrations, dispersion or spin–orbit coupling. The starts are the lowest form and the highest saddle of the lowest path for long-range travel that a search with elastic bands had found in r²SCAN, without strain and with an older build. That path keeps the vacancy within 5.6 Å of the guest. r²SCAN relaxed the atoms to 0.005 eV/Å without strain, and to 0.01 at each strain of the series. The saddle, to twice those forces, came from a minimum-mode search that tested its curvature and order once but not its ends, and was mostly followed by relaxations across that mode and our own Newton steps along it. HSE06 and PBEsol each moved the atoms again, without strain. Each method has its own lattice and elastic constants, and its cutoff's middle is 450 eV in r²SCAN, 390 eV in HSE06 and 390 eV in PBEsol. Each relaxed cell was searched for lower electronic states. A strained one starts from the unstrained structure and magnetic order, so another form may come lower under strain. Dipoles come from the stress less the perfect supercell's, averaged over the defect's own symmetry.", "known_error": "This kind missed its check against measurements. The main methods missed five measured migration volumes, all small, by 93% of their mean size on average. Only one was in a host with a gap, germanium, where r²SCAN has the right sign but over twice the size. No saddle's anisotropy was checked. A migration volume can depend on the supercell's size, mostly in oxides and Ge. In r²SCAN a larger supercell changed 13 of 77 migration volumes by over 10% and 0.5 Å³, with a median of 19% among those. Ten of them were among the 32 in oxides, and two among the five in Ge.", "definitions": "Strain and stress are positive in tension. The conventional cell's a lies along x and its b in the plane of x and y, and tensors are listed as xx, yy, zz, yz, xz and xy. The elastic dipole is minus the formation energy's slope in the strain, with the atoms' chemical potentials fixed. The relaxation volume is that energy's slope in the pressure, where 1 Å³ is 6.24 meV/GPa. It's the crystal's change of volume at a fixed number of sites. An atom's listed neighbours are only its nearest, and may leave out bonds that are over about a tenth longer. So these volumes and the series leave out the new site that a vacancy's atom may take elsewhere, which its formation volume and enthalpy would include. The barrier is the saddle's energy over the lowest form's, which needn't lie beside it, and leaves out the defect's formation. The migration dipole is the saddle's less the mean over the lowest form's orientations, and a positive migration volume means that pressure raises the barrier. Under biaxial strain the crystal is a film on the named plane with a free face, and under uniaxial stress a bar along the named direction with free sides, both by linear elasticity. Slopes are for the printed orientation under each equivalent plane or direction. The series takes at each sign the one that lowers the energy most, as if the defect could turn, and does so for the form and the saddle separately, so it gives the easiest copy of this hop, which needn't be enough for long-range travel. The barrier's slopes hold only while a strain splits the lowest form's orientations by less than kT.", "notes": ["Another saddle on the path lay within 0.15 eV of this one, and could become the highest under strain.", "This charge needn't be the stable one at a given Fermi level."], "host_crystal": {"space_group": "F-43m", "a_b_c_Å": {"r²SCAN": [5.667, 5.667, 5.667], "HSE06": [5.701, 5.701, 5.701], "PBEsol": [5.634, 5.634, 5.634]}, "volume_per_atom_Å3": {"r²SCAN": 22.74, "HSE06": 23.16, "PBEsol": 22.35}, "bulk_modulus_GPa": {"r²SCAN": 65, "HSE06": 62, "PBEsol": 65}, "elastic_constants_in_r²SCAN_GPa": {"C11": 90, "C12": 53, "C44": 41}, "band_gap_eV": {"r²SCAN": 1.88, "HSE06": 2.34, "PBEsol": 1.24}, "gap_under_pressure_meV_per_GPa": {"r²SCAN": 65.6, "HSE06": 72.1, "PBEsol": 60.9}}, "lowest_form": {"charge": 0, "net_spin_μB": 0, "structure_in_r²SCAN": {"point_group_within_0.04_Å": "m", "in_words": "One Ti has 4 Se at 2.34 to 2.45 Å, and lies on a site of Zn, which in the perfect crystal has 4 neighbours at a mean 2.45 Å. A site of Zn, which in the perfect crystal has 4 neighbours at a mean 2.45 Å, is empty, with 3 Se at 2.28 to 2.29 Å and 1 Se at 2.53 Å from its middle.", "nearest_atoms_Å": ["Ti 1.41 -1.41 0.00", "Se -0.10 2.74 1.31", "Se -2.73 2.73 -1.32", "Se -2.74 0.10 1.31", "Se 0.08 -0.08 -1.39", "Se 2.81 0.00 1.40", "Se 0.00 -2.81 1.40", "Se 2.83 -2.83 -1.41"]}, "Bader_charges_and_volumes_in_r²SCAN": "Ti +1.70 e and 11.5 Å³; the perfect host's Se -0.84 e and 30.9 Å³; the perfect host's Zn +0.84 e and 14.6 Å³", "elastic_dipole_eV": {"r²SCAN": [-1.6, -1.6, -1.7, 0.0, 0.0, 0.1], "HSE06": [-1.3, -1.3, -1.6, 0.1, -0.1, 0.0], "PBEsol": [-3.1, -3.1, -3.2, 0.1, -0.1, 0.1]}, "relaxation_volume_Å3": {"r²SCAN": -4.0, "HSE06": -3.5, "PBEsol": -7.7}}, "saddle": {"charge": 0, "net_spin_μB": 0, "structure_in_r²SCAN": {"point_group_within_0.04_Å": "m", "in_words": "One Ti has 4 Se at 2.37 to 2.46 Å, and lies on a site of Zn, which in the perfect crystal has 4 neighbours at a mean 2.45 Å. One Zn lies between the sites, with 1 Se at 2.28 Å and 2 Se at 2.50 Å. A site of Zn, which in the perfect crystal has 4 neighbours at a mean 2.45 Å, is empty, with 1 Se at 2.25 Å and 3 Se at 2.47 to 2.62 Å from its middle. A second has the same distances. The host's other largest moves are Zn by 0.33 Å.", "nearest_atoms_Å": ["Zn -0.71 0.36 0.71", "Ti 1.19 -2.05 -1.19", "Se 2.48 2.15 2.95", "Se -2.95 2.15 -2.48", "Se -0.23 2.53 0.23", "Se -0.16 -0.64 -2.52", "Se 2.52 -0.64 0.16", "Se 2.61 -3.44 -2.61", "Se -0.26 -3.42 0.26", "Se -0.31 -0.60 2.98", "Se -2.98 -0.60 0.31", "Zn -1.88 -2.10 1.88"]}, "Bader_charges_and_volumes_in_r²SCAN": "Ti +1.68 e and 11.4 Å³; Zn +0.85 e and 15.2 Å³", "elastic_dipole_eV": {"r²SCAN": [-1.0, 2.2, -1.0, -0.1, -2.2, 0.1], "HSE06": [-0.6, 2.7, -0.6, 0.0, -2.3, 0.0], "PBEsol": [-3.5, -0.2, -3.5, -0.3, -2.0, 0.3]}, "relaxation_volume_Å3": {"r²SCAN": 0.2, "HSE06": 1.4, "PBEsol": -6.0}}, "hop": {"largest_moves_between_its_ends": "Zn by (-2.7, 0.0, -2.7) Å", "barrier_eV": {"r²SCAN": 1.24, "HSE06": 1.21, "PBEsol": 1.21}, "migration_dipole_eV": {"r²SCAN": [0.7, 3.9, 0.7, -0.1, -2.2, 0.1], "HSE06": [0.8, 4.1, 0.8, 0.0, -2.3, 0.0], "PBEsol": [-0.4, 2.9, -0.4, -0.3, -2.0, 0.3]}, "migration_volume_Å3": {"r²SCAN": 4.3, "HSE06": 4.8, "PBEsol": 1.7}, "slopes_of_the_barrier": {"meV_per_%_of_biaxial_strain": {"(0 0 1), (1 0 0)": {"r²SCAN": -37, "HSE06": -40, "PBEsol": -30}, "(0 1 0)": {"r²SCAN": 31, "HSE06": 31, "PBEsol": 43}}, "meV_per_%_of_strain_under_uniaxial_stress": {"[1 1 0], [0 1 -1]": {"r²SCAN": -20, "HSE06": -20, "PBEsol": -18}, "[1 -1 0], [0 1 1]": {"r²SCAN": -18, "HSE06": -20, "PBEsol": -12}, "[1 0 -1]": {"r²SCAN": -6, "HSE06": -7, "PBEsol": 2}, "[1 0 1]": {"r²SCAN": 38, "HSE06": 38, "PBEsol": 41}}}, "classical_rates_with_an_assumed_prefactor_of_1e13_per_s": {"at_400_°C": {"log10_of_hops_per_s": {"r²SCAN": 3.7, "HSE06": 3.9, "PBEsol": 3.9}, "factor_at_1_GPa_of_pressure": {"r²SCAN": 0.63, "HSE06": 0.59, "PBEsol": 0.83}, "range_of_the_methods_in_decades": 0.2}}}, "agreement_of_the_methods": "Each of the defect's volumes and slopes has 3 methods. Of the 8 that aren't close to zero, they differ on the sign of 1 (the volume of the saddle), and their range is a median 32% of the largest size.", "series_in_r²SCAN": {"hydrostatic_pressure": {"volume_change_%": [-1.5, 0.0, 1.5], "pressure_GPa": [1.01, 0.0, -0.94], "lowest_form": {"change_in_formation_energy_meV": [-32, 0, 17], "mean_distance_from_Ti_to_its_4_nearest_Se_Å": [2.41, 2.416, 2.422], "mean_distance_from_an_empty_site_of_Zn_to_its_neighbours_Å": [2.305, 2.345, 2.386]}, "saddle": {"change_in_formation_energy_meV": [-10, 0, -12], "mean_distance_from_Ti_to_its_4_nearest_Se_Å": [2.405, 2.41, 2.416], "mean_distance_from_an_empty_site_of_Zn_to_its_neighbours_less_any_that_has_left_its_site_Å": [2.421, 2.458, 2.494]}, "barrier_eV": [1.259, 1.236, 1.207]}, "biaxial_strain_on_(0 0 1)_unless_another_is_named": {"strain_%": [-2.0, -1.0, 0.0, 1.0, 2.0], "stress_GPa": [-1.73, -0.84, 0.0, 0.78, 1.52], "volume_change_per_unit_strain": 0.83, "lowest_form": {"plane": ["(0 1 0)", "(0 1 0)", null, "(0 0 1)", "(0 0 1)"], "change_in_formation_energy_meV": [-57, -22, 0, 4, -5], "mean_distance_from_Ti_to_its_4_nearest_Se_Å": [2.409, 2.412, 2.416, 2.418, 2.421], "mean_distance_from_an_empty_site_of_Zn_to_its_neighbours_Å": [2.303, 2.323, 2.345, 2.369, 2.394]}, "saddle": {"plane": ["(0 1 0)", "(0 1 0)", null, "(0 0 1)", "(0 0 1)"], "change_in_formation_energy_meV": [-135, -56, 0, -36, -95], "mean_distance_from_Ti_to_its_4_nearest_Se_Å": [2.404, 2.407, 2.41, 2.414, 2.416], "mean_distance_from_an_empty_site_of_Zn_to_its_neighbours_less_any_that_has_left_its_site_Å": [2.413, 2.435, 2.458, 2.476, 2.495]}, "barrier_eV": [1.159, 1.202, 1.236, 1.196, 1.146]}, "uniaxial_stress_along_[1 1 0]_unless_another_is_named": {"strain_%": [-1.0, 0.0, 1.0], "stress_GPa": [-0.83, 0.0, 0.8], "volume_change_per_unit_strain": 0.42, "lowest_form": {"direction": ["[1 -1 0]", null, "[1 1 0]"], "change_in_formation_energy_meV": [-11, 0, 1], "mean_distance_from_Ti_to_its_4_nearest_Se_Å": [2.415, 2.416, 2.418], "mean_distance_from_an_empty_site_of_Zn_to_its_neighbours_Å": [2.334, 2.345, 2.357]}, "saddle": {"direction": ["[1 0 1]", null, "[1 1 0]"], "change_in_formation_energy_meV": [-49, 0, -18], "mean_distance_from_Ti_to_its_4_nearest_Se_Å": [2.409, 2.41, 2.412], "mean_distance_from_an_empty_site_of_Zn_to_its_neighbours_less_any_that_has_left_its_site_Å": [2.447, 2.458, 2.466]}, "barrier_eV": [1.198, 1.236, 1.218]}}, "run_times": ["r²SCAN relaxation and search for lower states of the perfect supercell, in the DFT code (256 atoms): 343 s on 32 vCPUs (Intel Xeon).", "r²SCAN relaxation and search for lower states, in the DFT code (255 atoms): 699 s on 32 vCPUs (Intel Xeon 6975P-C).", "r²SCAN relaxations and searches for lower states under strain of the perfect supercell, in the DFT code, 6 runs (256 atoms): 743 to 1,732 s each on 32 vCPUs (AMD EPYC 9755, Intel Xeon 6975P-C).", "r²SCAN relaxations and searches for lower states under strain, in the DFT code (255 atoms): 6,159 s on 32 vCPUs (Intel Xeon 6975P-C).", "r²SCAN saddle search and search for lower states, in the DFT code (255 atoms): 2,685 s on 32 vCPUs (AMD EPYC 9755).", "r²SCAN saddle searches and searches for lower states under strain, in the DFT code (255 atoms): 6,417 s on 32 vCPUs (AMD EPYC 9755).", "HSE06 relaxation and search for lower states of the perfect supercell, in the DFT code (256 atoms): 89 s on one H100.", "HSE06 relaxation and search for lower states, in the DFT code (255 atoms): 109 s on one H100.", "HSE06 saddle search and search for lower states, in the DFT code (255 atoms): 108 s on one H100.", "PBEsol relaxation and search for lower states of the perfect supercell, in the DFT code (256 atoms): 365 s on 32 vCPUs (AMD EPYC 9755).", "PBEsol relaxation and search for lower states, in the DFT code (255 atoms): 600 s on 32 vCPUs (AMD EPYC 9755).", "PBEsol saddle search and search for lower states, in the DFT code (255 atoms): 475 s on 32 vCPUs (AMD EPYC 9755)."]}